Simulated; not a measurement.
{"formula": "Mn4As3", "space_group": "C2/m", "property": "relaxed structure and formation energy", "method": {"name": "r²SCAN", "program": "dft", "known_error": "On magnetic metals in our tests, it missed measured formation enthalpies by 0.08 eV per atom and volumes by 2% on average."}, "notes": ["A learned potential took the relaxation's first steps, and DFT finished it. No distortion of lower symmetry was looked for, except any that an order of spins or orbitals brings, so the crystal may be unstable against one.", "In our tests the cohesive energies of 22 transition metals missed by 0.4 eV per atom on average, and a compound carries its elements' errors in proportion.", "The states at the Fermi level are averaged over about 0.1 eV.", "A label such as Mn1 counts that element's sites, in the structure's order.", "The formation energy is relative to antiferromagnetic δ-Mn (lower in r²SCAN than its usual form) and black As (not its usual form).", "A non-collinear magnetic order, of which none was calculated, may be lower.", "r²SCAN can give a metal moments that are too large, or that the real one lacks, and can choose the wrong order.", "r²SCAN's large moments on Mn made several metals' volumes over 5% too large in our tests."], "caution": "Some of these results are doubtful; see the notes after them.", "structure": {"cell": {"a": 13.679, "b": 3.69, "c": 9.554, "beta": 100.82}, "sites": [["Mn", "2a", 0, 0, 0], ["Mn", "2c", 0, 0, 0.5], ["Mn", "4i", 0.2221, 0, 0.1621], ["Mn", "4i", 0.3455, 0, 0.5526], ["Mn", "4i", 0.4343, 0, 0.2703], ["As", "4i", 0.0666, 0, 0.2762], ["As", "4i", 0.1843, 0, 0.6515], ["As", "4i", 0.3628, 0, 0.011]], "relaxed_in": "r²SCAN", "before_relaxation": {"source": "a calculated one from the Materials Project", "space_group": "C2/m", "cell": {"a": 13.01, "b": 3.535, "c": 9.4, "beta": 103.85}, "sites": [["Mn", "2a", 0, 0, 0], ["Mn", "2c", 0, 0, 0.5], ["Mn", "4i", 0.2172, 0, 0.166], ["Mn", "4i", 0.3431, 0, 0.5498], ["Mn", "4i", 0.4322, 0, 0.2876], ["As", "4i", 0.0625, 0, 0.2733], ["As", "4i", 0.1865, 0, 0.6534], ["As", "4i", 0.3616, 0, 0.0208]]}}, "values": {"formation_energy_eV_per_atom": -0.414, "energy_above_hull_meV_per_atom": null, "cohesive_energy_eV_per_atom": 3.49, "band_gap_eV": 0.0, "states_at_fermi_level_per_eV_per_atom": 0.37, "unenhanced_sommerfeld_coefficient_mJ_per_K2_per_mol_of_atoms": 0.87, "density_g_per_cm3": 6.23, "volume_Å3_per_atom": 16.92, "magnetic_order": "antiferromagnetic", "kind_of_order_is_decided_in_this_method": false, "net_moment_μB_per_formula_unit": 0.0, "dimensions_of_bonding": 3, "is_polar": false, "nearest_neighbours_Å": {"Mn–As": 2.48}, "neighbours": {"Mn1": "6 As (2 at 2.62 and 4 at 2.65 Å) [MnAs₆ octahedron, angles 86 to 94°]", "Mn2": "4 As (2 at 2.48 and 2 at 2.66 Å) and 8 Mn (4 at 2.88 and 4 at 2.92 Å)", "Mn3": "6 As at 2.57 to 2.71 Å and 1 Mn at 2.89 Å [MnAs₆ octahedron, angles 86 to 93°]", "Mn4": "5 As (1 at 2.56, 2 at 2.61 and 2 at 2.66 Å) and 6 Mn at 2.92 to 3.20 Å", "Mn5": "5 As (1 at 2.49, 2 at 2.58 and 2 at 2.66 Å) and 3 Mn (2 at 2.88 and 1 at 2.89 Å)", "As1": "7 Mn at 2.48 to 2.62 Å", "As2": "8 Mn (1 at 2.56, 5 at 2.66 and 2 at 2.71 Å)", "As3": "6 Mn at 2.49 to 2.65 Å"}, "lowest_mixture_of_other_formulas": null, "energy_above_that_mixture_meV_per_atom": null}, "notes_on_the_results": {"notes": ["Learned potentials relaxed some other structures of this formula and put them higher, and DFT didn't calculate them, so one may still be lower.", "The magnetic order is undecided, since the lowest states are too close to rank with confidence.", "In its magnetic order, a distortion shifts atoms by up to 0.04 Å, which is averaged out in the structure that is given."]}, "run_times": {"relaxation_and_ground_state": ["r²SCAN single point (14 atoms, 60 k-points, spin-polarised): 82 s on 4 vCPUs (Intel Xeon).", "r²SCAN single point, 80 runs (spin-polarised): from 18 s (14 atoms, 225 k-points, light settings) to 4.2 min (28 atoms, 108 k-points, light settings) on 16 vCPUs, summing to 95 min.", "r²SCAN relaxation, 8 runs (spin-polarised): from 69 s (14 atoms, 180 k-points, 4 steps) to 11 min (28 atoms, 90 k-points, 6 steps) on 16 vCPUs, summing to 41 min.", "r²SCAN single point with band energies (28 atoms, 216 k-points, bands at 152 k-points, spin-polarised): 7.9 min on 16 vCPUs (AMD EPYC).", "Together these used 38 vCPU-hours."]}}